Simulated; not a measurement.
{"formula": "BaAu10Sb", "space_group": "Pmmm", "property": "optical response and colour of a metal", "method": {"name": "r²SCAN", "program": "dft", "known_error": "In our tests on 21 metals, its reflectance near 633 nm missed the measured one by 4 percentage points in the median, but by 19 to 28 in copper, TiN and AuAl₂, and in an earlier test by 38 in VN."}, "notes": ["The spectrum is that of independent particles, without local fields or spin–orbit coupling. The free electrons' damping isn't calculated, but taken as 0.1 eV. The transitions between bands are smeared by 0.1 eV, and their lifetimes, which would smooth peaks and dips, are left out.", "A reflectance is a flat surface's at normal incidence, and the colour is that of its mirror reflection in daylight. They and ε are means over polarisations. The film is free-standing and has that mean ε, and the sunlight is AM1.5G. The sphere is far smaller than the wavelength, and a value for a range is a mean over photon energy.", "r²SCAN puts the filled d bands of Au too high, so any transitions from them begin too low, in a true metal by some tenths of an eV.", "The lowest plasmon is taken as the first energy at which ε₁ rises through zero with an ε₂ under 2, or under 5 if that zero is sharp."], "structure": {"cell": {"a": 4.63, "b": 5.664, "c": 9.775}, "sites": [["Ba", "1a", 0, 0, 0], ["Au", "1d", 0.5, 0, 0.5], ["Au", "1f", 0.5, 0.5, 0], ["Au", "2q", 0, 0, 0.3446], ["Au", "2r", 0, 0.5, 0.1925], ["Au", "4v", 0.5, 0.2457, 0.247], ["Sb", "1g", 0, 0.5, 0.5]], "relaxed_in": "r²SCAN", "starting_structure": "a calculated one from the Alexandria database"}, "values": {"unscreened_plasma_energy_of_free_electrons_eV": 4.06, "least_unscreened_plasma_energy_over_polarisations_eV": 3.75, "polarisation_of_plasmon_and_onset": "along a", "lowest_plasmon_eV": null, "interband_onset_eV": null, "reflectance_percent": {"450 nm": 49, "550 nm": 56, "633 nm": 60, "650 nm": 61}, "permittivity_at_633_nm": {"ε1": -6.6, "ε2": 17}, "interband_ε2": {"0.5 eV": 70, "0.75 eV": 39, "1 eV": 36, "1.25 eV": 36, "1.5 eV": 27, "2 eV": 16, "3 eV": 11, "5 eV": 5.5}, "plasmonic_quality_−ε1/ε2_at_633_nm": 0.39, "colour_CIELAB": {"L*": 80, "a*": 2, "b*": 7, "C*": 7}, "sunlight_absorbed_by_an_opaque_piece_percent": 38, "daylight_through_a_10_nm_film_percent": 30, "width_of_hyperbolic_range_eV": 0.0, "absorption_of_a_small_sphere_in_water_um2_per_um3": {"400 to 700 nm": 20, "700 to 1350 nm": 4.7}, "mean_interband_ε2_from_800_to_2500_nm": 39}, "ground_state": {"method": "r²SCAN", "program": "dft", "energy_above_hull_meV_per_atom": 82, "magnetic_order": "none"}, "notes_on_the_results": {"notes": ["The free electrons' plasma energy is 4.06 eV (4.6 along a, 3.7 along b and 3.8 along c). The plasmon is given for light polarised along a, where the crystal conducts best. That polarisation's ε₁ first rises through zero at 6.41 eV, but with an ε₂ of 3.8 that is too damped to count as a plasmon. With such a loss a zero counts only if its width is under a fifth of its energy, and this one's width is 5.49 eV. That polarisation has no plasmon up to 21 eV.", "For light polarised along a, the ε₂ of the transitions between bands is already over 1 at 0.3 eV, the lowest energy that is looked at, so no onset is given.", "At 633 nm, depending on the polarisation, it reflects 64% along a, 60% along b and 57% along c, a contrast of 6 points by the unrounded values.", "The absorption of a small sphere of it in water has no strong, clear peak between 0.5 and 5 eV, but rises to 82 μm² per μm³ by 5 eV. The sphere's plasmon needs ε₁ near −3.5 and a small ε₂.", "From 6.42 eV to 7.47 eV, ε₁ is negative for one polarisation and positive for another, and that is the widest of several such stretches. But to count as hyperbolic it has to be larger in size than ε₂ in both, and no such range is 0.05 eV wide. Within that stretch it comes nearest at 7.04 eV, where ε is 0.37 + 3.8i along a, 0.05 + 3.3i along b and −0.34 + 3.4i along c."]}, "run_times": {"this_property": ["r²SCAN single point with independent-particle optics (12 atoms, 252 k-points, 126-point k-mesh for the optics, 188 bands, k·p interpolation between the k-points): 3.4 min on 4 vCPUs (Intel Xeon)."]}}